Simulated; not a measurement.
{"fragment": "Si3H8", "formula": "Si3H8", "covered_by": "PF3*, 3 in the cell, or 2.6 a nm²", "face": "NiSi(111)", "about": "Part of a network of reactions for the thermal atomic layer deposition of NiSi on itself. The slab was cut from the crystal at rev-vdW-DF2's lattice (a = 5.156, b = 3.364, c = 5.600 Å), and is 8.2 Å thick, with its lowest 57% of atoms held and Ni and Si outermost. In rev-vdW-DF2 it had the lowest surface energy, by only 1 to 3%, of 39 endings of 9 low-index faces that aren't polar, each in its smallest cell, at chemical potentials midway between those of the film's equilibria with its two neighbouring solids. In rev-vdW-DF2's tests of this slab with Cl, CO and an adatom, a finer k-mesh than the energies' moved an energy of adsorption by up to 0.01 eV (0.8%), a wider cell (where the site was the same) by 0.009 eV (0.7%), and more held layers by 0.03 eV (2.3%), where the percentages are of those energies' mean size.", "method": "Plane-wave PAW DFT in our DFT code. rev-vdW-DF2 made the structures and vibrations, from starts that learned potentials proposed, and r²SCAN+rVV10, optB88-vdW and RPBE are single points on those structures. optB88-vdW is close kin to rev-vdW-DF2, so their agreement shows little. RPBE has no dispersion, so it binds large fragments too weakly, to the slab and to each other. A star marks what is adsorbed. Energies are electronic, with no zero-point energy unless they say so. PET-MAD ran with D3 dispersion. The slab is Ni42Si48, with its lowest 51 atoms held, in a cell of 1.16 nm² by 27.5 Å, with a dipole correction. Its k-mesh is 2×2 shifted for structures and 3×3 shifted for energies, which are extrapolated from a Gaussian smearing of 0.2 eV. Each energy had a search for lower electronic states. rev-vdW-DF2's also tested for a magnet, and the other methods have spin only where it found one. In a bond or a structure the slab's atoms are marked (s) and the layer's (l), and z is from the slab's highest atom under the layer alone. Atoms count as bonded within 1.22 times the sum of their covalent radii plus 0.1 Å, and hollows of different stacking aren't told apart. Wavenumbers are with the slab held still, so by the reduced mass the stretch of a bond to one of its atoms is too low, by up to about half where that atom is much the lighter. The layer is held still too, so the stretch of a heavy atom's bond to one of its light atoms can be several times too low. The layer's copies are spectators, and whatever the equation names is added to them. Every structure has that same count, which stay whole on the slab but are arranged anew, and its energy is taken against the layer alone, as its own search arranged it, which needn't be the lowest way. What is added can squeeze the spectators into the rest of a small cell, which can cost more than on a wide face at this coverage. Only a metal atom that is added, bare or in a complex, may bond to spectators, and not if one of its ligands is their like. Any other bond to one counts as another species, and so as another step. Whether such a layer would form, or last at a process's temperature, isn't tested here.", "the_layer_alone_in_rev-vdW-DF2": {"copies_by_their_bonds": {"P to 1 Ni": 3}}, "known_errors": ["Against 9 binding energies of H, O and small molecules on Ru, Rh and Ir, derived from measurements, the mean absolute error was 0.33 eV (29% of the mean size) in rev-vdW-DF2, 0.49 (43%) in r²SCAN+rVV10, 0.33 (29%) in optB88-vdW and 0.29 (25%) in RPBE. In rev-vdW-DF2, all of them were too strong. RPBE's error is mostly that of NH₃ and two alkanes, which it binds too weakly or not at all. In rev-vdW-DF2, 7 differences between them of over 0.2 eV (0.61 on average) were 25% off, and 100% had the right sign. So rev-vdW-DF2 missed our pass mark (0.2 eV and 25%, with differences under 50% off and 85% right in sign). Trends between faces are barely tested. No measured case had a halogen, a precursor or a large ligand, or was on Mo or a compound.", "That check is of clean faces. Among spectators only two values were checked, water's binding among O on Ru and CO's barrier to burning among O on Rh (with 0.44 of a layer, against the measured 0.5), and the mean absolute error was 0.18 eV (20% of the mean size) in rev-vdW-DF2, 0.33 (37%) in r²SCAN+rVV10, 0.18 (21%) in optB88-vdW and 0.27 (30%) in RPBE. These are too few for a pass.", "A lower arrangement may exist. A fragment that is no step's reactant has seldom had such a start.", "Of 161 random states and tops on covered faces, a search twice as long from another seed found one lower by over 0.1 eV for 29 (18%), by 1.12 eV at most, and only a higher one for 25. It found one for 1 of the 2 that had none.", "In 14 random cases with no spin in the narrower cells, VASP's r²SCAN+rVV10 gave the saddles' heights over their two ends within 0.008 eV of this program's on average (1.0% of their mean size), and 0.04 eV at worst."], "search": "The learned potential PET-MAD relaxed 56 starts, and then 32 changes to the lowest. The starts brought the free molecule down onto the layer or into a hole in it, or took its poses from the clean face, so a lower form may lie behind a barrier. Another learned potential relaxed the lowest again. DFT relaxed 6 of the proposed structures.", "reaction": "Si3H8(g) → Si3H8*", "its_energy_eV": {"covered": {"rev-vdW-DF2": -0.49, "r²SCAN+rVV10": -0.56, "optB88-vdW": -0.65, "RPBE": 0.63, "range": "1.28 eV, 220% of their mean size (0.16 eV without RPBE)", "signs": "differ, but only by RPBE's"}, "clean": {"rev-vdW-DF2": -0.6, "r²SCAN+rVV10": -0.63, "optB88-vdW": -0.67, "RPBE": 0.28}}, "rise_from_the_clean_face_eV": {"rev-vdW-DF2": 0.11, "r²SCAN+rVV10": 0.07, "optB88-vdW": 0.02, "RPBE": 0.36, "range": "0.34 eV, 243% of their mean size (0.09 eV without RPBE)", "signs": "too near zero to tell"}, "in_rev-vdW-DF2": {"bonded": "no bond to the slab", "bonded_on_the_clean_face": "no bond to the slab", "bonds_to_the_slab_Å": "none, and the nearest contact is 1.96 Å", "own_bonds_Å": {"Si1–H2": 1.49, "Si1–H3": 1.56, "Si1–H4": 1.49, "Si1–Si5": 2.36, "Si5–H6": 1.5, "Si5–H7": 1.49, "Si5–Si8": 2.36, "Si8–H9": 1.5, "Si8–H10": 1.49, "Si8–H11": 1.49}, "bader_charge_e": 0.09, "bader_charges_e": {"Si1": 1.76, "Si5": 1.36, "Si8": 2.02}, "work_function_eV": {"the_layer_alone": 5.04, "with_it": 4.64}, "wavenumbers_cm-1": "49 67 69 82 86 110 150 169 265 365 368 443 456 504 556 604 660 666 791 842 850 901 910 912 922 1735 2117 2136 2147 2156 2159 2172 2181", "to_the_nearest_spectators_Å": ["Si1–F(l) 3.01", "Si8–F(l) 3.20", "Si8–F(l) 3.68"], "structure_Å": "Si1 0.00 0.00 2.90; H2 -0.55 1.34 2.52; H3 -0.19 -0.87 1.62; H4 1.48 0.10 3.03; Si5 -1.02 -1.10 4.72; H6 0.02 -1.17 5.79; H7 -2.14 -0.25 5.22; Si8 -1.77 -3.27 4.17; H9 -1.83 -3.43 2.68; H10 -0.81 -4.28 4.71; H11 -3.12 -3.51 4.76; F(l) 1.25 -2.72 3.17; F(l) -3.98 -1.35 2.89; F(l) -4.37 -5.42 2.71"}, "doubts": ["Some of these results are doubtful; see the notes after them."], "notes_on_the_results": {"doubts": ["In rev-vdW-DF2 1 of 6 starts of Si3H8* didn't stay as they were. The lowest of those became SiH3SiHSiH3* + H*, 0.09 eV above the given state, which may be short-lived.", "In rev-vdW-DF2 3 of 5 starts of Si3H8* on the clean face didn't stay as they were. The lowest of those became SiH3SiH2SiH2* + H*, 0.87 eV below the given state, which may be short-lived."]}, "run_times": ["a search for a fragment's layers with the learned potential PET-MAD (126 atoms): 3,081 s on 16 vCPUs (AMD EPYC).", "anneals by molecular dynamics, and relaxations with a learned potential, and not DFT (102 atoms): 28 s on one shared H100.", "relaxations with a learned potential, and not DFT, 2 runs (102 to 113 atoms): 2 s each on one shared H100.", "rev-vdW-DF2 relaxation of a slab in our DFT code, 10 runs (102 to 113 atoms): 90 to 687 s each on 16 vCPUs (AMD EPYC, Intel Xeon).", "rev-vdW-DF2 single point on a slab in our DFT code, with a search for lower electronic states, 6 runs (102 to 113 atoms): 22 to 1,076 s each on 16 vCPUs (AMD EPYC, Intel Xeon).", "a search for a fragment's poses with the learned potential PET-MAD (101 atoms): 1,032 s on 16 vCPUs (AMD EPYC).", "a search for a fragment's poses among spectators with the learned potential PET-MAD (113 atoms): 1,208 s on 16 vCPUs (AMD EPYC).", "r²SCAN+rVV10 single point on a slab in our DFT code, with a search for lower electronic states, 4 runs (102 to 113 atoms): 164 to 429 s each on 16 vCPUs (AMD EPYC, Intel Xeon).", "optB88-vdW single point on a slab in our DFT code, with a search for lower electronic states, 4 runs (102 to 113 atoms): 63 to 190 s each on 16 vCPUs (AMD EPYC, Intel Xeon).", "RPBE single point on a slab in our DFT code, with a search for lower electronic states, 4 runs (102 to 113 atoms): 51 to 97 s each on 16 vCPUs (AMD EPYC, Intel Xeon).", "rev-vdW-DF2 force constants of an adsorbate by finite differences in our DFT code, 2 runs (113 atoms): 603 to 801 s each on 16 vCPUs (AMD EPYC).", "rev-vdW-DF2 relaxation with a molecule's height held in our DFT code, with the learned potential PET-MAD choosing the steps, 2 runs (113 atoms): 310 to 362 s each on 16 vCPUs (Intel Xeon)."]}